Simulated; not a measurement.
{"formula": "Na2PuAlH8", "space_group": "P2/m", "property": "relaxed structure and formation energy", "method": {"name": "r²SCAN", "program": "dft", "known_error": "On compounds of Pa to Cm in our tests, with or without rVV10, it missed over 50 measured formation enthalpies by 0.07 to 0.08 eV per atom and 147 volumes by 2.2% on average."}, "notes": ["A learned potential took the relaxation's first steps, and DFT finished it. No distortion of lower symmetry was looked for, except any that an order of spins or orbitals brings, so the crystal may be unstable against one.", "The values with spin–orbit coupling rest on a further run, with no atom moved and the spins started along c. All the others leave it out. With Pa to Cm we haven't tested the coupling's effect on the formation energy against measurement, and it can differ much between functionals and between programs.", "The hull is built from a list of measured and predicted phases of these elements, in the same method. Most of those were relaxed by a learned potential and then loosely by DFT, which in a few left the potential's cell as it was.", "In our tests the cohesive energies of Th to Cm missed by up to 1 eV per atom.", "The density takes Pu's mass number as 244.", "The formation energy leaves out zero-point energy, which matters with so much hydrogen.", "A label such as H1 counts that element's sites, in the structure's order.", "Our list of phases has no other structure of this formula, so none was compared.", "A partly filled 5f shell has several states in r²SCAN, and a calculation can end in one that is up to 0.1 eV per atom above the lowest, with another gap and another ranking of the magnetic orders.", "The moments on plutonium are the spins alone, without the orbital moment, which opposes the spin and is usually as large or larger. The real moments on plutonium, and their order, may be quite different, or they may vanish. With five 5f electrons plutonium's real moment is about 1 μB at most, and with six it is zero, so a larger spin here doesn't mean a larger real moment.", "Plutonium has no stable isotope, so this crystal is radioactive.", "With spin–orbit coupling a gap in r²SCAN is usually too narrow, so it needn't be nearer the real one than the gap without.", "r²SCAN can choose the wrong magnetic order, or give one to a crystal that really has none."], "values": {"formation_energy_eV_per_atom": -0.305, "energy_above_hull_meV_per_atom": 57, "cohesive_energy_eV_per_atom": 2.61, "band_gap_eV": 0.25, "gap_is_direct": false, "least_direct_gap_eV": 0.26, "density_g_per_cm3": 4.44, "volume_Å3_per_atom": 10.13, "magnetic_order": "antiferromagnetic", "kind_of_order_is_decided_in_this_method": true, "net_moment_μB_per_formula_unit": 0.0, "formation_energy_with_spin_orbit_eV_per_atom": -0.295, "band_gap_with_spin_orbit_eV": 0.0, "dimensions_of_bonding": 3, "is_polar": false, "nearest_neighbours_Å": {"Al–H": 1.7, "H–H": 2.09, "Na–H": 2.15, "Pu–H": 2.31}, "neighbours": {"Na": "8 H (2 at 2.15 and 6 at 2.41 to 2.71 Å) [NaH₈ cube]", "Pu": "12 H at 2.31 to 2.47 Å", "Al": "6 H (2 at 1.70 and 4 at 1.79 Å) [AlH₆ octahedron, angles 80 to 100°]", "H1": "2 H at 2.09 Å, 2 Na at 2.15 Å and 2 Pu at 2.33 Å", "H2": "1 Al at 1.70 Å and 2 Pu at 2.31 and 2.47 Å", "H3": "1 Al at 1.79 Å, 1 Pu at 2.37 Å and 3 Na (1 at 2.41, 1 at 2.43 and 1 at 2.71 Å)"}, "shortest_distances_of_other_pairs_Å": {"Pu–Al": 3.03, "Na–Na": 3.07, "Na–Al": 3.26, "Pu–Pu": 3.68, "Al–Al": 3.68, "Na–Pu": 3.72}, "lowest_mixture_of_other_formulas": [{"formula": "Na5Al3H14", "space_group": "P4/mnc", "share_of_atoms": 0.458, "formation_energy_eV_per_atom": -0.239, "structure_is_from": "the Materials Project"}, {"formula": "PuH3", "space_group": "P6_3/mmc", "share_of_atoms": 0.333, "formation_energy_eV_per_atom": -0.592, "structure_is_from": "the Materials Project"}, {"formula": "Na3AlH6", "space_group": "P2_1/c", "share_of_atoms": 0.208, "formation_energy_eV_per_atom": -0.265, "structure_is_from": "the Materials Project"}], "energy_above_that_mixture_meV_per_atom": 57}, "structure": {"cell": {"a": 3.68, "b": 5.643, "c": 6.055, "beta": 104.82}, "sites": [["Na", "2m", 0.3679, 0, 0.7208], ["Pu", "1b", 0, 0.5, 0], ["Al", "1f", 0, 0.5, 0.5], ["H", "2j", 0.5, 0.2476, 0], ["H", "2n", 0.3608, 0.5, 0.7394], ["H", "4o", 0.1549, 0.2721, 0.3408]], "relaxed_in": "r²SCAN", "before_relaxation": {"source": "a calculated one from the Alexandria database", "left_out_as_compressed": true, "compared_with": "the relaxed cell, which is over 3% larger"}}, "notes_on_the_results": {"notes": ["Through its 8 H, Na shares faces with 2 Na, edges with 3 Na, 4 Pu and 2 Al, and corners with 2 Pu and 2 Al. Through its 12 H, Pu shares faces with 2 Pu and 2 Al, edges with 8 Na, and corners with 4 Na and 2 Al. Through its 6 H, Al shares faces with 2 Pu, edges with 4 Na, and corners with 4 Na and 2 Pu.", "The formation energy is relative to bcc Na, distorted δ-Pu (not its usual form, antiferromagnetic in r²SCAN, unlike the real metal), fcc Al and H₂ molecules.", "Its gap is called direct or indirect in the zone of the magnetic cell, which is twice as large as the crystal's primitive cell and folds its bands. r²SCAN puts the filled 5f levels of plutonium too high and the empty ones too low, so the real gap may be much wider than r²SCAN's.", "With spin–orbit coupling it has no gap, as the valence and conduction bands touch."]}, "run_times": {"relaxation_and_ground_state": ["The learned potential PET-OMat, first guess at the structure, which DFT may not use (12 atoms): 7 s on 4 vCPUs (AMD EPYC).", "r²SCAN single point (12 atoms, 84 k-points, spin-polarised): 30 s on 4 vCPUs (Intel Xeon).", "r²SCAN single point, 18 runs (spin-polarised): from 12 s (24 atoms, 150 k-points, light settings) to 63 s (24 atoms, 375 k-points) on 16 vCPUs, summing to 6.7 min.", "r²SCAN relaxation (12 atoms, 320 k-points, spin-polarised, 9 steps): 2.6 min on 16 vCPUs (Intel Xeon).", "r²SCAN single point with band energies, 3 runs (24 atoms, spin-polarised): from 12 s (45 k-points, bands at 10 k-points) to 67 s (375 k-points, bands at 186 k-points) on 16 vCPUs, summing to 1.8 min.", "r²SCAN+SOC single point with band energies (24 atoms, 45 k-points, bands at 10 k-points): 95 s on 16 vCPUs (Intel Xeon).", "Together these used 3.4 vCPU-hours."]}}